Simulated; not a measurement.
{"formula": "Pd2Ge0.762As0.238", "space_group": "P-62m", "property": "random alloy", "of": {"alloy": "Pd2Ge1-xAsx", "x": 0.238}, "method": {"name": "r²SCAN on a special quasirandom cell of 63 atoms, at 0 K and without the entropy of mixing", "program": "The DFT code, and icet 4.0 for the arrangement", "known_error": "We have no test on such alloys, and in our tests on eight alloys of two metals, the mixing energy missed the measured or fitted one by 17 meV per atom on average, and by 48 in Cu–Au."}, "notes": ["Neither end member was found to have moments, and the cell was calculated without spin.", "The distances are means over each shared site's 9 nearest atoms.", "As is spread evenly over 2 kinds of site, though real atoms may prefer one."], "values": {"mixing_energy_meV_per_atom": -11.6, "interaction_parameter_eV_per_shared_site": -0.192, "formation_energy_eV_per_atom": -0.495, "density_g_per_cm3": 10.47, "volume_Å3_per_atom": 15.12, "volume_above_vegards_law_percent": -0.4, "mean_nearest_neighbour_distances_Å": {"Pd–Ge": 2.6, "Pd–As": 2.61}}, "structure": {"cell": {"a": 6.711, "c": 3.49}, "sites": [["Pd", "3f", 0.3911, 0, 0], ["Pd", "3g", 0.7306, 0, 0.5], [{"Ge": 0.762, "As": 0.238}, "1a", 0, 0, 0], [{"Ge": 0.762, "As": 0.238}, "2d", "1/3", "2/3", 0.5]], "relaxed_in": "r²SCAN", "starting_structure": "one between the relaxed Pd2Ge and Pd2As, both begun in the structure of Pd2Ge, which is a calculated one from the Materials Project"}, "ground_state": {"method": "r²SCAN", "program": "dft", "energy_above_hull_meV_per_atom": 0}, "notes_on_the_results": {"notes": ["Among measured and predicted phases the hull is of Pd2Ge (P-62m) and Pd6GeAs2 (P-62m), and lies 9 meV per atom below the end members in this structure, from which the mixing energy is taken. The alloy lies below that hull.", "The mixing energy takes the end members on the cell's own k-points, and would be −11.7 meV per atom with them on their usual meshes. In our tests on small cells of metals, the k-points left errors of up to 4 meV per atom in the mixing energy.", "The structure is the supercell's average, in Pd2Ge's symmetry, and the atoms lie up to 0.07 Å from its sites. A learned potential took the relaxation's first steps, and DFT finished it.", "The formation energy is relative to fcc Pd (ferromagnetic in r²SCAN, unlike the real metal; the moments lower that metal by about 10 meV per Pd atom), black As (not its usual form) and diamond Ge."]}, "run_times": {"this_property": ["r²SCAN single point, 5 runs (9 atoms): from 13 s (270 k-points, spin-polarised, light settings) to 34 s (112 k-points, spin-polarised) on 4 vCPUs, summing to 1.8 min.", "r²SCAN relaxation (9 atoms, 396 k-points, 4 steps): 9 s on 16 vCPUs (Intel Xeon).", "r²SCAN relaxation (9 atoms, 896 k-points, 4 steps): 39 s on 4 vCPUs (Intel Xeon 6975P-C).", "r²SCAN single point with band energies (9 atoms, 396 k-points, bands at 158 k-points): 26 s on 4 vCPUs (Intel Xeon 6975P-C).", "The learned potential PET-MAD, first guess at the structure, which DFT may not use (9 atoms): 14 s on 4 vCPUs (AMD EPYC).", "r²SCAN single point, 5 runs (9 atoms): from 13 s (96 k-points, spin-polarised) to 33 s (896 k-points) on 4 vCPUs (AMD EPYC), summing to 1.8 min.", "r²SCAN single point, 3 runs: from 27 s (9 atoms, 700 k-points) to 3.5 min (63 atoms, 100 k-points) on 16 vCPUs (AMD EPYC), summing to 4.5 min.", "r²SCAN relaxation (9 atoms, 360 k-points, 5 steps): 26 s on 4 vCPUs (AMD EPYC).", "r²SCAN relaxation, 2 runs (5 steps): 16 s (9 atoms, 896 k-points) and 4.0 min (63 atoms, 48 k-points) on 16 vCPUs (AMD EPYC).", "r²SCAN single point with band energies (9 atoms, 396 k-points, bands at 148 k-points): 42 s on 4 vCPUs (AMD EPYC).", "The learned potential PET-MAD, relaxations of the shaken end members, with the choice of their supercell (63 atoms): 1.7 min on 4 vCPUs (AMD EPYC).", "icet and the learned potential PET-MAD, search for a special quasirandom structure, and its relaxation to start DFT from (63 atoms): 74 s on 4 vCPUs (AMD EPYC).", "Together these used 3.0 vCPU-hours.", "Its runs, timed or not, include those on its pure end members."]}}